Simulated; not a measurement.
{"formula": "BiIn2S4", "space_group": "Imma", "property": "lattice thermal conductivity", "of": {"temperature_K": 300}, "method": {"name": "harmonic phonons by finite displacements in r²SCAN+rVV10", "program": "Our DFT code for the forces and phonopy 4.13 for the interpolation, with our own scripts for the force constants and sums", "known_error": "In our tests of r²SCAN, 11 of 136 crystals with a measured structure had an imaginary mode, and in 7 crystals whose lowest mode was at 20i to 73i cm⁻¹, VASP's lay within 9 cm⁻¹ of it."}, "notes": ["The electrons are smeared by 0.15 eV, which weakens any anomaly that comes from the Fermi surface.", "In a metal an imaginary mode can depend on the functional: in our test on a compound without moments, one of about 70i cm⁻¹ in r²SCAN was a real 75 in PBEsol.", "The k-points can move a metal's low modes far: in our tests a denser mesh raised one by half in one metal, and made a large imaginary one real in another.", "Wavevectors q are in the reciprocal axes of the conventional cell.", "The vibrations are calculated without spin–orbit coupling, which can shift them with such heavy atoms.", "The remaining notes are on the crystal's structure and ground state.", "Another structure of this formula, one built by analogy with a form of BiGa₂S₄, in space group P4/nnc, lies 79 meV per atom below the crystal."], "values": {"conductivity_W_per_m_K": null}, "structure": {"cell": {"a": 7.875, "b": 8.095, "c": 11.25}, "sites": [["Bi", "4a", 0, 0, 0], ["In", "4c", 0.25, 0.25, 0.25], ["In", "4e", 0, 0.25, 0.6342], ["S", "8h", 0, 0.024, 0.2501], ["S", "8i", 0.2487, 0.25, 0.0102]], "relaxed_in": "r²SCAN+rVV10", "starting_structure": "a calculated one from the Alexandria database"}, "ground_state": {"method": "r²SCAN+rVV10", "program": "our DFT code", "energy_above_hull_meV_per_atom": 120, "magnetic_order": "none"}, "notes_on_the_results": {"notes": ["No conductivity was calculated, since the Boltzmann equation needs every phonon to be real.", "There are imaginary modes at 3 of the 5 wavevectors that were calculated. The lowest calculated mode is 24i cm⁻¹ at q = (1/2, 1/2, 0). It has 38% of its kinetic energy on In, 38% on S and 24% on Bi. S moves furthest. So the crystal, as calculated, would probably distort at 0 K, unless zero-point motion prevents it. Heat can make such a structure stable, which harmonic phonons can't show. The interpolation between the waves goes down to 35i cm⁻¹, which may be its own error.", "The remaining notes are on the crystal's structure and ground state.", "Spin–orbit coupling takes the ground state's density of states at the Fermi level from 0.25 to 0.30 per eV per atom."]}, "run_times": {"this_property": ["Our DFT code, r²SCAN+rVV10 single point, 114 runs: from 12 s (14 atoms, 128 k-points) to 3.6 min (28 atoms, 192 k-points) on 16 vCPUs (AMD EPYC), summing to 2.4 h.", "phonopy, phonon spectrum and thermal properties from given force constants (14 atoms): 2 s on 4 vCPUs (AMD EPYC).", "phonopy, phonon density of states from given force constants (14 atoms): 2 s on 4 vCPUs (AMD EPYC).", "Together these used 39 vCPU-hours."]}}